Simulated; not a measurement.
{"formula": "Mg2IBr3", "space_group": "P-3m1", "property": "orbital make-up of the electronic states", "method": {"name": "r²SCAN+rVV10, with Löwdin's projections of the states", "program": "our DFT code", "known_error": "In our tests on 61 crystals, our DFT code and VASP agreed within 0.05 eV on a centre and 1 point on a share nine times in ten, but another choice of orbitals often changes a share by 10 to 60% of itself, and typically moves a centre by 0.1 eV, or by 0.3 for an early metal's d and 0.7 for a metal's p."}, "notes": ["Our DFT code projects the states on free atoms' orbitals, made orthogonal by Löwdin's method, and our own script averages over energy, so counts and shares are approximate.", "A shell's centre is the mean energy of the middle 80% of its filled states, over all its element's atoms, and its marks are the means around their 10% and 90% points. Its count includes its share of the bonds, so a formally empty shell has one too.", "Energies are from the valence-band top, and states are counted down to −17 eV. A shell may have gaps between its marks, so its centre is a mean and needn't be a level. Weight in a distant band can pull a mark far out, and the centre too.", "The shares of the highest filled and the lowest empty state are means over any states that are degenerate with them. Those within 0.3 eV can differ, since a flatter band nearby can outweigh that state.", "These states are calculated without spin–orbit coupling, which would split Br 4p and I 5p.", "The remaining notes are on the crystal's structure and ground state.", "The gap of a halide in r²SCAN+rVV10 is typically 25 to 35% too narrow, by our tests.", "With spin–orbit coupling a gap in r²SCAN+rVV10 is usually too narrow, so it needn't be nearer the real one than the gap without."], "caution": "Some of these results are doubtful; see the notes after them.", "structure": {"cell": {"a": 7.815, "c": 6.526}, "sites": [["Mg", "1a", 0, 0, 0], ["Mg", "3e", 0.5, 0, 0], ["I", "2d", "1/3", "2/3", 0.2723], ["Br", "6i", 0.1668, 0.8332, 0.7756]], "relaxed_in": "r²SCAN+rVV10", "starting_structure": "a calculated one from the Alexandria database"}, "values": {"filled_shells": {"I 5p": {"electrons_per_atom": 5.6, "centre_eV": -0.9, "lower_mark_eV": -2.9, "upper_mark_eV": -0.1}, "Br 4p": {"electrons_per_atom": 5.7, "centre_eV": -1.79, "lower_mark_eV": -3.2, "upper_mark_eV": -0.5}}, "shares_within_0.3_eV_of_the_valence_band_top_percent": {"I 5p": 57, "Br 4p": 41, "the rest": 2}, "shares_within_0.3_eV_of_the_conduction_band_bottom_percent": {"Br 4p": 9, "I 5p": 4, "the rest": 87}, "shares_of_the_highest_filled_state_percent": {"I 5p": 55, "Br 4p": 43, "the rest": 2}, "shares_of_the_lowest_empty_state_percent": {"Br 4p": 8, "I 5p": 3, "the rest": 89}}, "ground_state": {"method": "r²SCAN+rVV10", "program": "our DFT code", "energy_above_hull_meV_per_atom": 10, "magnetic_order": "none"}, "notes_on_the_results": {"notes": ["The rest of the states lies in shells that aren't named, such as most elements' outer s, or in no orbital, as between the atoms. At the conduction-band bottom it is so large that the named shells are a poor description. Most metals' empty p shells aren't projected on, so their neighbours' counts and shares take in part of that weight."]}, "run_times": {"this_property": ["Our DFT code, r²SCAN+rVV10 single point with density of states (12 atoms, 4×4×4 k-mesh, 576-point k-mesh for the density of states): 19 s on 16 vCPUs (Intel Xeon)."]}}